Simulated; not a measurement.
{"formula": "Ti2AuC", "space_group": "Cmcm", "property": "electric field gradients and quadrupole couplings", "method": {"name": "r²SCAN", "program": "dft", "known_error": "These runs use's own PAW data, which differ from the ground state's."}, "notes": ["The gradients are for atoms at rest. Vzz is the tensor's principal value of largest size. A coupling is the size of eQVzz/h, for the isotope's tabulated quadrupole moment Q (Stone, IAEA, INDC(NDS)-0833, 2021). A site's number counts its element's sites in the structure's order.", "Spin–orbit coupling is left out, which can move the gradients at and beside Au. In our tests it moved some heavy elements' by next to nothing, and Bi's in Bi₂Se₃ by over half."], "caution": "Some of these results are doubtful; see the notes after them.", "values": {"sites": {"Ti1": {"Vzz_1e21_V_per_m2": 4.18, "asymmetry": 0.76, "isotope": "49Ti", "quadrupole_coupling_size_MHz": 25.0, "highest_NQR_line_MHz": 5.02}, "Ti2": {"Vzz_1e21_V_per_m2": -1.86, "asymmetry": 0.36, "isotope": "49Ti", "quadrupole_coupling_size_MHz": 11.1, "highest_NQR_line_MHz": 2.35}, "Au": {"Vzz_1e21_V_per_m2": 18.9, "asymmetry": 0.02, "Vzz_axis": "along a (towards a neighbouring Au)", "isotope": "197Au", "quadrupole_coupling_size_MHz": 249, "highest_NQR_line_MHz": 125}, "C": {"Vzz_1e21_V_per_m2": 0.77, "asymmetry": 0.25}}}, "structure": {"cell": {"a": 3.018, "b": 16.671, "c": 4.368}, "sites": [["Ti", "4c", 0, 0.1114, 0.25], ["Ti", "4c", 0, 0.2859, 0.25], ["Au", "4c", 0, 0.4513, 0.25], ["C", "4c", 0, 0.6985, 0.25]], "relaxed_in": "r²SCAN", "starting_structure": "a calculated one from the Open Quantum Materials Database"}, "ground_state": {"method": "r²SCAN", "program": "dft", "energy_above_hull_meV_per_atom": 1, "magnetic_order": "none"}, "notes_on_the_results": {"notes": ["By Löwdin's projections in the DFT code, Au's d orbitals hold 9.60 electrons, and dxy + dx²−y² − (dxz + dyz)/2 − dz² is −0.05, with z along the axis of Vzz. These counts move charge from anions to cations, so they compare only between sites with like neighbours, and to about 0.03 electron. A positive imbalance makes Vzz more positive, but uneven p orbitals, which aren't counted, often outweigh it.", "The gradient at Au is less sure than the known error says. Those of linear gold(I) were 11 to 38% too small, and those of square-planar gold(III) up to 1.9 mm/s off, most of all where the measured one is near zero.", "At Ti1, Ti2 and C, a coarser mesh of k-points may change the gradient by up to a quarter, or by 0.04 × 10²¹ V/m² where it is small."]}, "run_times": {"this_property": ["r²SCAN single point with electric field gradients (8 atoms, 3,600 k-points): 2.5 min on 4 vCPUs (Intel Xeon).", "r²SCAN single point with electric field gradients on a coarser k-mesh as a check (8 atoms, 1,800 k-points): 46 s on 4 vCPUs (Intel Xeon).", "r²SCAN single point (8 atoms, 960 k-points): 32 s on 4 vCPUs (AMD EPYC).", "Together these used 15 vCPU-minutes."]}}